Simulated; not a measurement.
{"formula": "La2CuAl3", "space_group": "Fmmm", "property": "Bader charges", "method": {"name": "r²SCAN, with Bader's analysis of the density", "program": "our DFT code", "known_error": "In our tests on over 100 crystals, our DFT code's and VASP's mean charges of an element differed by 0.01 e in the median, and by about 0.3 e at most, in perchlorates, where our DFT code's match a calculation with all the electrons."}, "notes": ["A Bader charge is not an oxidation state: in a salt it's usually smaller, and in an alloy it also counts how the atoms share the space.", "Our own script averages the atoms' charges, and gives any maximum of the density on a bond between two like atoms of a non-metal or metalloid to those atoms.", "Electrons between the atoms, as in an electride, count as an atom's unless the density has a maximum there."], "structure": {"cell": {"a": 8.131, "b": 9.086, "c": 15.721}, "sites": [["La", "8f", 0.25, 0.25, 0.25], ["La", "8g", 0.24, 0, 0], ["Cu", "8i", 0, 0, 0.1676], ["Al", "8i", 0, 0, 0.3313], ["Al", "16m", 0, 0.2493, 0.0851]], "relaxed_in": "r²SCAN", "starting_structure": "a calculated one from the Alexandria database"}, "values": {"mean_charges_e": {"La": 1.37, "Cu": -1.16, "Al": -0.52}, "mean_basin_volumes_Å3": {"La": 24.2, "Cu": 23.9, "Al": 24.3}}, "ground_state": {"method": "r²SCAN", "program": "our DFT code", "energy_above_hull_meV_per_atom": 72, "magnetic_order": "none"}, "notes_on_the_results": {"notes": ["The remaining notes are on the crystal's structure and ground state.", "Another structure of this formula, one from Alexandria in space group P6_3/mmc, lies 35 meV per atom below the crystal."]}, "run_times": {"this_property": ["Our DFT code, r²SCAN single point with Bader charges (12 atoms, 288 k-points): 39 s on 4 vCPUs (AMD EPYC)."]}}